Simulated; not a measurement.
{"formula": "NaBF4", "space_group": "Cmcm", "property": "band gap", "method": {"name": "HSE06, without phonons or spin–orbit coupling, but for the values that name the coupling", "program": "dft"}, "notes": ["Coordinates of k are in the reciprocal axes of the conventional cell."], "values": {"band_gap_eV": 10.54, "gap_type": "indirect", "valence_top_at": "zone-boundary point k = (1, 0, 0)", "conduction_bottom_at": "Γ", "least_direct_gap_eV": 10.8, "least_direct_gap_at": "Γ", "band_gap_with_spin_orbit_eV": 10.54}, "structure": {"cell": {"a": 6.772, "b": 6.082, "c": 6.77}, "sites": [["Na", "4c", 0, 0.1481, 0.25], ["B", "4c", 0, 0.6515, 0.25], ["F", "8f", 0, 0.213, 0.5824], ["F", "8g", 0.1679, 0.5174, 0.25]], "relaxed_in": "r²SCAN", "starting_structure": "a measured one from the Crystallography Open Database"}, "ground_state": {"method": "r²SCAN", "program": "dft", "energy_above_hull_meV_per_atom": 0, "band_gap_eV": 9.11, "magnetic_order": "none"}, "notes_on_the_results": {"notes": ["Spin–orbit coupling doesn't change the gap in r²SCAN on this structure, and so is taken not to change HSE06's."], "on_the_method": {"known_error": "In our tests on 19 halides to which it gave over 6 eV, HSE06 was 2 eV narrower than the measured gap on average."}}, "run_times": {"this_property": ["HSE06 single point with band energies (12 atoms, 32 k-points, bands at 1 k-point): 11 s on 16 vCPUs (AMD EPYC).", "r²SCAN+SOC single point with band energies (12 atoms, 72 k-points, with a search for the band edges over many further k-points): 7 s on 16 vCPUs (AMD EPYC).", "Together these used 4.8 vCPU-minutes.", "Of these, the runs added for a study of the band edges with spin–orbit coupling (methods run: r²SCAN+SOC) used 1.9 vCPU-minutes.", "A calculation may also rest on runs that weren't added for it."]}}